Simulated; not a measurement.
{"formula": "K2HfH6", "space_group": "P-62m", "property": "spin–orbit splittings at the band edges", "method": {"name": "r²SCAN with spin–orbit coupling", "program": "dft", "known_error": "In our tests on 11 semiconductors with no atom heavier than tellurium, r²SCAN's split-off energies were typically 5% under the measured ones (in Carrier and Wei, arXiv:cond-mat/0403409), while its gaps are usually too narrow, and its spin splittings have had only one test against measurement (Sakano et al., arXiv:1205.3005)."}, "notes": ["The bands, and so the gap, were made self-consistent with spin–orbit coupling, with no atom moved.", "Coordinates of k are in the reciprocal axes of the conventional cell.", "The remaining notes are on the crystal's structure and ground state.", "The gap in r²SCAN is typically 20 to 30% too narrow, by our tests."], "structure": {"cell": {"a": 6.318, "c": 3.257}, "sites": [["K", "2c", "1/3", "2/3", 0], ["Hf", "1b", 0, 0, 0.5], ["H", "3f", 0.1972, 0, 0], ["H", "3g", 0.6916, 0, 0.5]], "relaxed_in": "r²SCAN", "starting_structure": "a guess, made by putting other elements into another crystal's structure, and relaxing or resizing it with learned potentials"}, "values": {"r²SCAN_gap_without_the_coupling_eV": 4.24, "r²SCAN_gap_with_the_coupling_eV": 4.14, "valence_top_at": "M", "conduction_bottom_at": "near k = (0.5, 0, 0.31)", "valence_spin_splitting_meV": 0, "valence_spin_splitting_coefficient_α_eV_Å": 0.06, "conduction_spin_splitting_meV": 95}, "ground_state": {"method": "r²SCAN", "program": "dft", "energy_above_hull_meV_per_atom": 0, "magnetic_order": "none"}, "notes_on_the_results": {"notes": ["Without the coupling, neither edge is a threefold level that lies clear of the other bands, so no split-off energy is given.", "Spins at the valence edge: the band's two branches lie within 1 meV of each other. Near M they part by 2αk, with a linear coefficient α of 0.06 eV Å along [0 0 1], under 0.05 along [2 1 0], and next to nothing at right angles to both. The spins turn the opposite way to k as k goes round the point, in Dresselhaus's pattern. Their component along any one axis makes up at most 73% of their squared length, with each direction of k weighted by its splitting squared. The points that are equivalent to it, or nearly, have other axes, and over them all the share is 36%. Rashba's pattern makes up 5% of the spins' squared length, with the same weights.", "Spins at the conduction edge: the band's two branches lie 95 meV apart. The edge is a valley away from the k-points at which time reversal makes them meet, so it has no linear coefficient. Of such points the band comes nearest to the edge at L, 192 meV higher, near which its branches part by 2αk, with α of 0.26 eV Å along [0 0 1], 0.07 along [2 1 0], and next to nothing at right angles to both."]}, "run_times": {"this_property": ["r²SCAN+SOC single point with band energies (9 atoms, 112 k-points, with a search for the band edges over many further k-points): 6 s on 16 vCPUs (AMD EPYC)."]}}